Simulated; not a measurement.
{"formula": "LiMgAlF6", "space_group": "P321", "property": "infrared spectrum", "method": {"name": "r²SCAN, from the harmonic vibrations at Γ and the Born charges", "program": "dft", "known_error": "In our tests of r²SCAN on 200 measured infrared and Raman lines of 41 crystals, half of the frequencies were within 1.6% and nine in ten within 7%, soft ones worst, but no intensity was compared with a measurement."}, "notes": ["By symmetry, the optical modes are 12A1, seen in Raman spectra alone; 14A2, seen in infrared spectra alone; and 26E, seen in both Raman and infrared spectra.", "Only a few kinds of bond are examined in naming a mode's motion, so it may also stretch others.", "The lines are at their harmonic, transverse frequencies. Stability away from Γ wasn't calculated. Intensities are areas, averaged over directions and for a mole of the formula as it's written. A relative one has the largest as 100, and is null where symmetry forbids the line. Brackets give the direction of the field that is absorbed. Only the main shares of the kinetic energy are given.", "The remaining notes are on the crystal's structure and ground state.", "The gap of a halide in r²SCAN is typically 25 to 35% too narrow, by our tests."], "structure": {"cell": {"a": 8.298, "c": 4.508}, "sites": [["Li", "3e", 0.298, 0, 0], ["Mg", "3f", 0.6404, 0, 0.5], ["Al", "1b", 0, 0, 0.5], ["Al", "2d", "1/3", "2/3", 0.0048], ["F", "6g", 0.0959, 0.8862, 0.2801], ["F", "6g", 0.1268, 0.5516, 0.2332], ["F", "6g", 0.2189, 0.7595, 0.7784]], "relaxed_in": "r²SCAN", "starting_structure": "a calculated one from the Materials Project"}, "values": {"infrared_active_lines": 40, "strongest_line_cm-1": 591, "its_intensity_km_per_mol": 628, "total_intensity_km_per_mol": 2802, "highest_polar_longitudinal_frequency_cm-1": 724, "lines": [{"frequency_cm-1": 126, "symmetry": "A2 (∥ c)", "relative_intensity": 0, "raman_active": false, "kinetic_energy": "F 79%, Al 19%", "motion": "shifts AlF₆ groups"}, {"frequency_cm-1": 128, "symmetry": "A1", "relative_intensity": null, "raman_active": true, "kinetic_energy": "F 89%", "motion": "shifts AlF₆ groups"}, {"frequency_cm-1": 151, "symmetry": "E (⊥ c)", "relative_intensity": 0, "raman_active": true, "kinetic_energy": "F 94%", "motion": "turns AlF₆ groups"}, {"frequency_cm-1": 161, "symmetry": "E (⊥ c)", "relative_intensity": 2, "raman_active": true, "kinetic_energy": "F 80%", "motion": "turns AlF₆ groups"}, {"frequency_cm-1": 170, "symmetry": "A2 (∥ c)", "relative_intensity": 0, "raman_active": false, "kinetic_energy": "F 69%, Mg 17%"}, {"frequency_cm-1": 171, "symmetry": "E (⊥ c)", "relative_intensity": 0, "raman_active": true, "kinetic_energy": "F 69%, Al 20%", "motion": "shifts AlF₆ groups"}, {"frequency_cm-1": 175, "symmetry": "E (⊥ c)", "relative_intensity": 0, "raman_active": true, "kinetic_energy": "F 75%, Al 16%", "motion": "shifts AlF₆ groups"}, {"frequency_cm-1": 188, "symmetry": "A1", "relative_intensity": null, "raman_active": true, "kinetic_energy": "F 71%, Mg 20%"}, {"frequency_cm-1": 195, "symmetry": "E (⊥ c)", "relative_intensity": 4, "raman_active": true, "kinetic_energy": "F 95%", "motion": "turns AlF₆ groups"}, {"frequency_cm-1": 204, "symmetry": "A2 (∥ c)", "relative_intensity": 11, "raman_active": false, "kinetic_energy": "F 78%, Mg 18%", "motion": "turns AlF₆ groups"}, {"frequency_cm-1": 230, "symmetry": "A2 (∥ c)", "relative_intensity": 1, "raman_active": false, "kinetic_energy": "F 65%, Mg 18%", "motion": "bends AlF₆ groups"}, {"frequency_cm-1": 253, "symmetry": "A1", "relative_intensity": null, "raman_active": true, "kinetic_energy": "F 89%", "motion": "bends AlF₆ groups"}, {"frequency_cm-1": 254, "symmetry": "E (⊥ c)", "relative_intensity": 0, "raman_active": true, "kinetic_energy": "F 68%, Mg 29%", "motion": "bends AlF₆ groups"}, {"frequency_cm-1": 262, "symmetry": "E (⊥ c)", "relative_intensity": 13, "raman_active": true, "kinetic_energy": "F 80%", "motion": "bends AlF₆ groups"}, {"frequency_cm-1": 278, "symmetry": "E (⊥ c)", "relative_intensity": 7, "raman_active": true, "kinetic_energy": "F 63%, Mg 28%"}, {"frequency_cm-1": 287, "symmetry": "E (⊥ c)", "relative_intensity": 0, "raman_active": true, "kinetic_energy": "F 93%", "motion": "bends AlF₆ groups"}, {"frequency_cm-1": 301, "symmetry": "A2 (∥ c)", "relative_intensity": 0, "raman_active": false, "kinetic_energy": "F 61%, Li 24%", "motion": "bends AlF₆ groups"}, {"frequency_cm-1": 304, "symmetry": "E (⊥ c)", "relative_intensity": 14, "raman_active": true, "kinetic_energy": "F 50%, Li 29%"}, {"frequency_cm-1": 305, "symmetry": "A1", "relative_intensity": null, "raman_active": true, "kinetic_energy": "F 80%, Mg 19%", "motion": "bends AlF₆ groups"}, {"frequency_cm-1": 310, "symmetry": "E (⊥ c)", "relative_intensity": 8, "raman_active": true, "kinetic_energy": "Li 67%, F 28%"}, {"frequency_cm-1": 318, "symmetry": "A2 (∥ c)", "relative_intensity": 26, "raman_active": false, "kinetic_energy": "F 56%, Li 23%, Mg 18%"}, {"frequency_cm-1": 324, "symmetry": "A1", "relative_intensity": null, "raman_active": true, "kinetic_energy": "F 63%, Li 25%", "motion": "bends AlF₆ groups"}, {"frequency_cm-1": 324, "symmetry": "E (⊥ c)", "relative_intensity": 0, "raman_active": true, "kinetic_energy": "F 56%, Mg 22%, Li 21%"}, {"frequency_cm-1": 336, "symmetry": "E (⊥ c)", "relative_intensity": 35, "raman_active": true, "kinetic_energy": "F 71%, Mg 19%", "motion": "bends AlF₆ groups"}, {"frequency_cm-1": 352, "symmetry": "E (⊥ c)", "relative_intensity": 69, "raman_active": true, "kinetic_energy": "F 49%, Li 39%"}, {"frequency_cm-1": 352, "symmetry": "A2 (∥ c)", "relative_intensity": 11, "raman_active": false, "kinetic_energy": "F 77%, Li 16%", "motion": "bends AlF₆ groups"}, {"frequency_cm-1": 358, "symmetry": "E (⊥ c)", "relative_intensity": 2, "raman_active": true, "kinetic_energy": "F 61%, Mg 22%, Li 15%"}, {"frequency_cm-1": 360, "symmetry": "A2 (∥ c)", "relative_intensity": 5, "raman_active": false, "kinetic_energy": "F 43%, Mg 37%, Li 19%", "motion": "stretches Mg–F"}, {"frequency_cm-1": 365, "symmetry": "A1", "relative_intensity": null, "raman_active": true, "kinetic_energy": "F 75%, Al 23%", "motion": "bends AlF₆ groups"}, {"frequency_cm-1": 368, "symmetry": "E (⊥ c)", "relative_intensity": 0, "raman_active": true, "kinetic_energy": "F 41%, Li 34%, Mg 20%"}, {"frequency_cm-1": 371, "symmetry": "A2 (∥ c)", "relative_intensity": 7, "raman_active": false, "kinetic_energy": "F 70%, Al 27%", "motion": "bends AlF₆ groups"}, {"frequency_cm-1": 371, "symmetry": "A1", "relative_intensity": null, "raman_active": true, "kinetic_energy": "F 91%", "motion": "bends AlF₆ groups"}, {"frequency_cm-1": 381, "symmetry": "E (⊥ c)", "relative_intensity": 2, "raman_active": true, "kinetic_energy": "F 76%", "motion": "bends AlF₆ groups"}, {"frequency_cm-1": 392, "symmetry": "A1", "relative_intensity": null, "raman_active": true, "kinetic_energy": "F 50%, Li 41%"}, {"frequency_cm-1": 415, "symmetry": "E (⊥ c)", "relative_intensity": 0, "raman_active": true, "kinetic_energy": "F 83%", "motion": "stretches Al–F antisymmetrically"}, {"frequency_cm-1": 424, "symmetry": "E (⊥ c)", "relative_intensity": 0, "raman_active": true, "kinetic_energy": "F 76%, Li 20%", "motion": "stretches Al–F antisymmetrically"}, {"frequency_cm-1": 425, "symmetry": "A2 (∥ c)", "relative_intensity": 9, "raman_active": false, "kinetic_energy": "Li 62%, F 24%"}, {"frequency_cm-1": 440, "symmetry": "A2 (∥ c)", "relative_intensity": 1, "raman_active": false, "kinetic_energy": "F 41%, Mg 37%, Li 15%", "motion": "stretches Mg–F"}, {"frequency_cm-1": 444, "symmetry": "E (⊥ c)", "relative_intensity": 10, "raman_active": true, "kinetic_energy": "F 82%", "motion": "stretches Al–F antisymmetrically"}, {"frequency_cm-1": 464, "symmetry": "A1", "relative_intensity": null, "raman_active": true, "kinetic_energy": "F 61%, Mg 30%", "motion": "stretches Mg–F"}, {"frequency_cm-1": 466, "symmetry": "E (⊥ c)", "relative_intensity": 25, "raman_active": true, "kinetic_energy": "F 75%, Al 16%", "motion": "bends AlF₆ groups"}, {"frequency_cm-1": 496, "symmetry": "E (⊥ c)", "relative_intensity": 0, "raman_active": true, "kinetic_energy": "F 74%, Mg 21%", "motion": "bends AlF₆ groups"}, {"frequency_cm-1": 503, "symmetry": "E (⊥ c)", "relative_intensity": 7, "raman_active": true, "kinetic_energy": "F 78%", "motion": "stretches Mg–F"}, {"frequency_cm-1": 562, "symmetry": "A1", "relative_intensity": null, "raman_active": true, "kinetic_energy": "F 88%", "motion": "stretches Al–F"}, {"frequency_cm-1": 565, "symmetry": "A2 (∥ c)", "relative_intensity": 49, "raman_active": false, "kinetic_energy": "F 57%, Al 42%", "motion": "stretches Al–F antisymmetrically"}, {"frequency_cm-1": 575, "symmetry": "A1", "relative_intensity": null, "raman_active": true, "kinetic_energy": "F 68%, Al 31%", "motion": "stretches Al–F antisymmetrically"}, {"frequency_cm-1": 591, "symmetry": "E (⊥ c)", "relative_intensity": 100, "raman_active": true, "kinetic_energy": "Al 51%, F 47%", "motion": "stretches Al–F antisymmetrically"}, {"frequency_cm-1": 596, "symmetry": "A2 (∥ c)", "relative_intensity": 14, "raman_active": false, "kinetic_energy": "Al 56%, F 40%", "motion": "stretches Al–F antisymmetrically"}, {"frequency_cm-1": 604, "symmetry": "A1", "relative_intensity": null, "raman_active": true, "kinetic_energy": "F 76%", "motion": "stretches Al–F"}, {"frequency_cm-1": 611, "symmetry": "A2 (∥ c)", "relative_intensity": 8, "raman_active": false, "kinetic_energy": "F 72%", "motion": "stretches Al–F"}, {"frequency_cm-1": 658, "symmetry": "E (⊥ c)", "relative_intensity": 0, "raman_active": true, "kinetic_energy": "Al 59%, F 34%", "motion": "stretches Al–F antisymmetrically"}, {"frequency_cm-1": 679, "symmetry": "E (⊥ c)", "relative_intensity": 0, "raman_active": true, "kinetic_energy": "Al 56%, F 35%", "motion": "stretches Al–F antisymmetrically"}]}, "ground_state": {"method": "r²SCAN", "program": "dft", "energy_above_hull_meV_per_atom": 0, "magnetic_order": "none"}, "notes_on_the_results": {"notes": ["The Born charges, as means over directions and each element's atoms, are 1.08 for Li, 2.06 for Mg, 2.80 for Al and −0.99 for F. A line's dipole needn't follow from the mean Born charges, since their principal values run from −1.30 to −0.74 for F."]}, "run_times": {"this_property": ["r²SCAN DFPT Γ-point phonons, permittivity and Born charges with their ground state (27 atoms, 36 k-points, further k-points of its own for the field's response): 61 s on 16 vCPUs (AMD EPYC)."]}}